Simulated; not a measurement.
{"formula": "YCo2Ga5", "space_group": "Immm", "property": "relaxed structure and formation energy", "method": {"name": "r²SCAN", "program": "dft", "known_error": "On alloys and other crystals with few anions or none in our tests, it missed measured formation enthalpies by 0.05 eV per atom and volumes by 1.5% on average. Its competing phases and elements may have used any of our builds. Put on one zero, their energies agreed within 0.13 meV per atom in nine of ten, but about one magnetic run in fifty ended in another state."}, "notes": ["A learned potential took the relaxation's first steps, and DFT finished it. No distortion of lower symmetry was looked for, except any that an order of spins or orbitals brings, so the crystal may be unstable against one.", "The hull is built from a list of measured and predicted phases of these elements, in the same method. Most of those were relaxed by a learned potential and then loosely by DFT, which in a few left the potential's cell as it was.", "In our tests the cohesive energies of 22 transition metals missed by 0.4 eV per atom on average, and a compound carries its elements' errors in proportion.", "The states at the Fermi level are averaged over about 0.1 eV.", "A label such as Ga1 counts that element's sites, in the structure's order.", "The formation energy is relative to hcp Y (ferromagnetic in r²SCAN, unlike the real metal; the moments lower that metal by about 40 meV per Y atom), ferromagnetic fcc Co (lower in r²SCAN than its usual form) and α-Ga.", "Our list of phases has no other structure of this formula, so none was compared.", "r²SCAN puts the magnetic metals Cr, Fe and Co too low in energy beside many of their compounds, so one that has been made can seem unstable, most of all where that element is among its competing phases. In our tests, the formation energies of CoSb, Co₂P, Zr₂Co, HfCo₂, FeGe, FeSi and Cr₃Si lay about 0.1 to 0.2 eV per atom above measured ones, but those of Pt's alloys with Cr or Fe (CrPt₃, FePt, FePt₃ and Fe₃Pt) lay about as far below.", "This is the lowest state found from 12 collinear starts."], "values": {"formation_energy_eV_per_atom": -0.353, "energy_above_hull_meV_per_atom": 70, "cohesive_energy_eV_per_atom": 3.82, "band_gap_eV": 0.0, "states_at_fermi_level_per_eV_per_atom": 0.48, "unenhanced_sommerfeld_coefficient_mJ_per_K2_per_mol_of_atoms": 1.13, "density_g_per_cm3": 7.22, "volume_Å3_per_atom": 15.97, "magnetic_order": "none", "dimensions_of_bonding": 3, "is_polar": false, "nearest_neighbours_Å": {"Co–Ga": 2.26, "Y–Co": 3.21}, "neighbours": {"Y": "4 Co at 3.21 Å and 14 Ga (8 at 3.22, 2 at 3.41 and 4 at 3.57 Å)", "Co": "7 Ga (1 at 2.26, 2 at 2.33 and 4 at 2.48 Å) and 2 Y at 3.21 Å", "Ga1": "2 Co at 2.26 Å (180° apart), 8 Ga at 2.80 Å and 2 Y at 3.41 Å", "Ga2": "3 Co (1 at 2.33 and 2 at 2.48 Å), 6 Ga at 2.67 to 3.01 Å and 3 Y (2 at 3.22 and 1 at 3.57 Å)"}, "shortest_distances_of_other_pairs_Å": {"Y–Y": 3.88, "Co–Co": 3.88}, "lowest_mixture_of_other_formulas": [{"formula": "Y2Co3Ga9", "space_group": "Cmcm", "share_of_atoms": 0.875, "formation_energy_eV_per_atom": -0.457, "structure_is_from": "the Materials Project"}, {"formula": "CoGa", "space_group": "Pm-3m", "share_of_atoms": 0.125, "formation_energy_eV_per_atom": -0.189, "structure_is_from": "the Materials Project"}], "energy_above_that_mixture_meV_per_atom": 70}, "structure": {"cell": {"a": 3.884, "b": 6.825, "c": 9.639}, "sites": [["Y", "2a", 0, 0, 0], ["Co", "4j", 0.5, 0, 0.265], ["Ga", "2d", 0.5, 0, 0.5], ["Ga", "8l", 0, 0.1956, 0.3437]], "relaxed_in": "r²SCAN", "before_relaxation": {"source": "a calculated one from the Alexandria database", "space_group": "Immm", "cell": {"a": 3.89, "b": 6.954, "c": 9.718}, "sites": [["Y", "2a", 0, 0, 0], ["Co", "4j", 0.5, 0, 0.2633], ["Ga", "2d", 0.5, 0, 0.5], ["Ga", "8l", 0, 0.1973, 0.3452]]}}, "run_times": {"relaxation_and_ground_state": ["The learned potential PET-OMat, first guess at the structure, which DFT may not use (8 atoms): 8 s on 4 vCPUs (AMD EPYC).", "r²SCAN single point, 9 runs (8 atoms): from 7 s (360 k-points, light settings) to 38 s (720 k-points) on 4 vCPUs, summing to 2.8 min.", "r²SCAN single point, 10 runs (16 atoms, spin-polarised): from 15 s (180 k-points, light settings) to 66 s (360 k-points) on 16 vCPUs (AMD EPYC), summing to 4.7 min.", "r²SCAN relaxation (8 atoms, 288 k-points, 6 steps): 10 s on 16 vCPUs (AMD EPYC).", "r²SCAN single point with band energies (8 atoms, 320 k-points, bands at 286 k-points): 10 s on 16 vCPUs (AMD EPYC).", "Together these used 92 vCPU-minutes."]}}